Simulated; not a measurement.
{"formula": "CaRhF5", "space_group": "C2/c", "property": "electric field gradients and quadrupole couplings", "method": {"name": "r²SCAN", "program": "dft", "known_error": "In our tests on 74 crystals, 83 quadrupole couplings of various elements lay typically 10% from the measured ones, and within 25% four times in five, though small ones can be far off."}, "notes": ["The gradients are for atoms at rest. Vzz is the tensor's principal value of largest size. A coupling is the size of eQVzz/h, for the isotope's tabulated quadrupole moment Q (Stone, IAEA, INDC(NDS)-0833, 2021). A site's number counts its element's sites in the structure's order.", "The remaining notes are on the crystal's structure and ground state.", "In our tests on compounds of Rh, Ir, Pd, Pt or Au with oxygen or a halogen, the gap in r²SCAN was typically 30 to 50% narrower than HSE06's, which may itself be too wide."], "caution": "Some of these results are doubtful; see the notes after them.", "structure": {"cell": {"a": 9.096, "b": 6.588, "c": 7.59, "beta": 114.59}, "sites": [["Ca", "4e", 0, 0.459, 0.25], ["Rh", "4a", 0, 0, 0], ["F", "4e", 0, 0.0925, 0.25], ["F", "8f", 0.0124, 0.2981, 0.9713], ["F", "8f", 0.2356, 0.0254, 0.6226]], "relaxed_in": "r²SCAN", "starting_structure": "a calculated one from the Alexandria database"}, "values": {"sites": {"Ca": {"Vzz_1e21_V_per_m2": -2.3, "asymmetry": 0.35, "Vzz_axis": "towards a neighbouring F", "isotope": "43Ca", "quadrupole_coupling_size_MHz": 2.27, "highest_NQR_line_MHz": 0.481}, "Rh": {"Vzz_1e21_V_per_m2": -10.2, "asymmetry": 0.8}, "F1": {"Vzz_1e21_V_per_m2": 17.3, "asymmetry": 0.63}, "F2": {"Vzz_1e21_V_per_m2": 14.1, "asymmetry": 0.32}, "F3": {"Vzz_1e21_V_per_m2": 16.5, "asymmetry": 0.02}}}, "ground_state": {"method": "r²SCAN", "program": "dft", "energy_above_hull_meV_per_atom": 33, "magnetic_order": "none"}, "notes_on_the_results": {"notes": ["Where the asymmetry is near 1, Vzz's sign and axis say little."]}, "run_times": {"this_property": ["r²SCAN single point with electric field gradients (14 atoms, 192 k-points): 13 s on 4 vCPUs (AMD EPYC)."]}}